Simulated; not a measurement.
{"formula": "Na2MgZnSb2", "space_group": "Ibam", "property": "orbital make-up of the electronic states", "method": {"name": "r²SCAN+rVV10, with Löwdin's projections of the states", "program": "our DFT code", "known_error": "In our tests on 61 crystals, our DFT code and VASP agreed within 0.05 eV on a centre and 1 point on a share nine times in ten, but another choice of orbitals often changes a share by 10 to 60% of itself, and typically moves a centre by 0.1 eV, or by 0.3 for an early metal's d and 0.7 for a metal's p."}, "notes": ["Our DFT code projects the states on free atoms' orbitals, made orthogonal by Löwdin's method, and our own script averages over energy, so counts and shares are approximate.", "A shell's centre is the mean energy of the middle 80% of its filled states, over all its element's atoms, and its marks are the means around their 10% and 90% points. Its count includes its share of the bonds, so a formally empty shell has one too.", "In our tests against measurement (in arXiv:1505.05245 and arXiv:2007.11150), r²SCAN put the d states of Zn and Cd 1.6 to 3.2 eV too high.", "Energies are from the valence-band top, and states are counted down to −17 eV. A shell may have gaps between its marks, so its centre is a mean and needn't be a level. Weight in a distant band can pull a mark far out, and the centre too.", "The shares of the highest filled and the lowest empty state are means over any states that are degenerate with them. Those within 0.3 eV can differ, since a flatter band nearby can outweigh that state.", "These states are calculated without spin–orbit coupling, which would split Sb 5p.", "The remaining notes are on the crystal's structure and ground state.", "Without spin–orbit coupling, a narrow gap in r²SCAN+rVV10 of a compound of Sb, Te, Hg or Tl can be too wide as well as too narrow.", "With spin–orbit coupling a gap in r²SCAN+rVV10 is usually too narrow, so it needn't be nearer the real one than the gap without."], "caution": "Some of these results are doubtful; see the notes after them.", "values": {"filled_shells": {"Zn 3d": {"electrons_per_atom": 10.0, "centre_eV": -7.32, "lower_mark_eV": -7.5, "upper_mark_eV": -7.2}, "Sb 5s": {"electrons_per_atom": 1.8, "centre_eV": -9.05, "lower_mark_eV": -9.9, "upper_mark_eV": -5.3}, "Sb 5p": {"electrons_per_atom": 4.7, "centre_eV": -2.12, "lower_mark_eV": -4.3, "upper_mark_eV": -0.7}}, "shares_within_0.3_eV_of_the_valence_band_top_percent": {"Sb 5p": 94, "Zn 3d": 1, "the rest": 4}, "shares_within_0.3_eV_of_the_conduction_band_bottom_percent": {"Sb 5p": 19, "Sb 5s": 1, "the rest": 80}, "shares_of_the_highest_filled_state_percent": {"Sb 5p": 97, "Zn 3d": 1, "the rest": 2}, "shares_of_the_lowest_empty_state_percent": {"Sb 5p": 21, "the rest": 79}}, "structure": {"cell": {"a": 6.289, "b": 15.033, "c": 6.448}, "sites": [["Na", "8j", 0.2462, 0.3237, 0], ["Mg", "4a", 0, 0, 0.25], ["Zn", "4b", 0.5, 0, 0.25], ["Sb", "8j", 0.2395, 0.6123, 0]], "relaxed_in": "r²SCAN+rVV10", "starting_structure": "a calculated one from the Alexandria database"}, "ground_state": {"method": "r²SCAN+rVV10", "program": "our DFT code", "energy_above_hull_meV_per_atom": 9, "magnetic_order": "none"}, "notes_on_the_results": {"notes": ["The rest of the states lies in shells that aren't named, such as most elements' outer s, or in no orbital, as between the atoms. At the conduction-band bottom it is so large that the named shells are a poor description. Most metals' empty p shells aren't projected on, so their neighbours' counts and shares take in part of that weight."]}, "run_times": {"this_property": ["Our DFT code, r²SCAN+rVV10 single point with density of states (12 atoms, 5×5×5 k-mesh, 10×10×10 k-mesh for the density of states): 55 s on 16 vCPUs (Intel Xeon)."]}}